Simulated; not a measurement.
{"formula": "Ti4WIr3", "space_group": "I4/mmm", "property": "Bader charges", "method": {"name": "r²SCAN, with Bader's analysis of the density", "program": "our DFT code", "known_error": "In our tests on over 100 crystals, our DFT code's and VASP's mean charges of an element differed by 0.01 e in the median, and by about 0.3 e at most, in perchlorates, where our DFT code's match a calculation with all the electrons."}, "notes": ["Sites are numbered by element in the order of the structure's list, and are given only where an element's atoms differ by 0.05 e or more.", "A Bader charge is not an oxidation state: in a salt it's usually smaller, and in an alloy it also counts how the atoms share the space.", "Our own script averages the atoms' charges, and gives any maximum of the density on a bond between two like atoms of a non-metal or metalloid to those atoms.", "Electrons between the atoms, as in an electride, count as an atom's unless the density has a maximum there.", "The values leave out spin–orbit coupling."], "values": {"mean_charges_e": {"Ti": 1.48, "W": -0.76, "Ir": -1.72}, "charges_of_unlike_sites_e": {"Ir1": -1.95, "Ir2": -1.6}, "mean_basin_volumes_Å3": {"Ti": 9.0, "W": 19.4, "Ir": 21.6}}, "structure": {"cell": {"a": 4.414, "c": 12.306}, "sites": [["Ti", "8g", 0, 0.5, 0.1243], ["W", "2a", 0, 0, 0], ["Ir", "2b", 0, 0, 0.5], ["Ir", "4e", 0, 0, 0.2524]], "relaxed_in": "r²SCAN", "starting_structure": "a calculated one from the Alexandria database"}, "ground_state": {"method": "r²SCAN", "program": "our DFT code", "energy_above_hull_meV_per_atom": 0, "magnetic_order": "none"}, "run_times": {"this_property": ["Our DFT code, r²SCAN single point with Bader charges (8 atoms, 800 k-points): 17 s on 4 vCPUs (AMD EPYC)."]}}